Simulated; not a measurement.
{"property": "adsorption energy", "adsorbate": "InMe3", "adsorbate_name": "trimethylindium", "adsorbate_formula": "C3H9In", "surface": "bare α-MoO₃(010)", "series": ["Adsorption of the compounds MMe3 on bare α-MoO₃(010), changing the central atom M", "Adsorption of InMe3 on bare oxides, changing the oxide"], "definition": "The energy of the slab with one adsorbate, less those of the relaxed clean slab and the free adsorbate, so that a negative one means binding. It has no zero-point, thermal or spin–orbit term.", "method": "Plane-wave PAW DFT, with a dipole correction and Gaussian smearing of 0.01 eV, extrapolated to none. r²SCAN+rVV10 relaxed the slabs at a cutoff of 570 eV with a shifted 2×2 mesh. rev-vdW-DF2, RPBE-D3 and HSE06-D3 are self-consistent single points on those structures, at 510 eV. D3 is the dftd3 library's, with zero damping for RPBE and Becke–Johnson damping for HSE06. The free adsorbate is in a box, at Γ, relaxed from a conformer that the learned potential OrbMol chose. The DFT code's cutoffs are the middle of a smooth edge, and its single points have its search for lower electronic states. The slab's runs have no spin, and that with the adsorbate was tested for a magnetic state. This state may have a partly filled band, so it and the clean slab also had single points with a shifted 4×4 mesh. Those move its energy in r²SCAN+rVV10 only by 0.01 eV (2% of the first value), and the first mesh's values are kept.", "slab": "The slab was cut from the bulk crystal, with one double layer of octahedra, of which the lower Mo and two in three of their O are held. Its cell has 54 O and 18 Mo, and one adsorbate on one side, which is 0.77 per nm².", "search": "The learned potential PET-MAD with D3 and another learned potential proposed poses from 240 starts and 48 further moves. DFT took a few steps in 13 trials, and went on to relax 6. The search was for the whole molecule, and didn't look for its reactions, whose products may lie much lower. Starts were put in contact, so a barrier may lie between the gas and a structure here.", "known_errors": "Against 25 measured energies of small molecules on bare MgO, TiO₂ and ZnO, r²SCAN+rVV10 passed our check. It missed them by 0.12 eV on average (20% of their mean), always binding too strongly, and changes between like cases by 0.08 eV (23%). The other methods' errors in the energies were 9% in rev-vdW-DF2, 17% in RPBE-D3, 24% in HSE06-D3 and 19% in ωB97M-V. None of those adsorbates had In, so this case counts as unchecked. In 76 adsorptions of molecules on silicon and, less often, its oxide and nitride, mostly weak ones, the mean differences from our values corrected to CCSD(T) were 8% (0.05 eV) for r²SCAN+rVV10, 10% for rev-vdW-DF2, 12% for ωB97M-V, 15% for RPBE-D3 and 17% for HSE06-D3. In 70 random cases, two searches that were at least as thorough as this one differed by over 0.05 eV in five (by up to 1.2 eV, or about 50%), and in a sixth only one of them found a minimum with the molecule whole. So a lower structure is missed in a few per cent or more. In 25 cases, 1.3 to 2 times the area moved the energy by 0.02 eV on average (1%), and 0.19 at most. In 27 cases on nine crystalline faces, a slab half as thick again moved it by 0.01 eV on average (1%) and 0.08 at most, but on rutile TiO₂(110) the thickness moved it by up to 0.3 eV (12%).", "notes": ["The face's indices are those of the setting Pbnm. The slab is one sheet, which is too thin for a step that removes Mo."], "doubts": ["Some of these results are doubtful; see the notes after them."], "adsorption_energy_eV": {"r²SCAN+rVV10": -0.64, "rev-vdW-DF2": -0.53, "RPBE-D3": -0.46, "HSE06-D3": -0.47}, "agreement": "The 4 functionals agree on the sign. They span 0.18 eV, or 28% of r²SCAN+rVV10's value.", "lower_product_from_another_start": {"about": "So in r²SCAN+rVV10 the whole adsorbate is at best metastable. The barrier to this wasn't calculated and may be high, and other products may lie lower.", "mesh": "This state may have a partly filled band, so it and the clean slab also had single points with a shifted 4×4 mesh. Those raise its energy in r²SCAN+rVV10 by 0.07 eV (4% of the first value), and give the values here.", "binding": "It is split into C2H6In (bonded to the surface's O) and CH3 (bonded to the surface's O). Within the adsorbate 1 In–C bond opened.", "energy_from_the_same_zero_eV": {"r²SCAN+rVV10": -1.93, "rev-vdW-DF2": -1.92, "RPBE-D3": -1.42, "HSE06-D3": null}, "why_null": {"HSE06-D3": "It was run only on the first mesh, which is too coarse for this state."}, "the_same_on_the_first_mesh_which_is_too_coarse_eV": {"r²SCAN+rVV10": -2.0, "rev-vdW-DF2": -1.99, "RPBE-D3": -1.49, "HSE06-D3": -1.57}}, "log10_of_the_desorption_rate_per_s": {"about": "Only an estimate, which takes the binding energy for the barrier. Its prefactor of 1e16 per second is assumed, and could be off by two or three powers of ten. Each 0.1 eV of error in the energy is about another, and r²SCAN+rVV10 mostly binds too strongly, so the true rate is probably higher, and may lie outside the range. A reaction may come first.", "150 °C": {"r²SCAN+rVV10": 8, "range_over_the_functionals": [8, 11]}, "300 °C": {"r²SCAN+rVV10": 10, "range_over_the_functionals": [10, 12]}}, "in_r²SCAN+rVV10": {"geometry": {"about": "A bond here is a distance within 0.4 Å of the sum of two covalent radii, or 0.3 Å with H.", "binding": "Its In is bonded to 1 O of the surface.", "bonds_to_the_surface": {"adsorbate In (which had bonds to 3 C) to surface O (which had bonds to 1 Mo)": {"ang": [2.38], "bond_index_ICOBI": [0.26]}}, "height_of_its_lowest_C_over_the_outermost_O_ang": 1.81, "its_most_changed_bonds_free_and_adsorbed_ang": {"In–C": [[2.169, 2.199], [2.169, 2.195], [2.169, 2.156]]}, "angles_free_and_adsorbed_deg": {"at its bonded In": [[119.3, 120.0, 120.7], [110.6, 123.5, 125.0]]}, "largest_move_in_the_slab_but_for_H_ang": {"O": 0.08}, "shortest_distance_to_its_periodic_images_ang": 5.66}, "parts_of_the_energy_eV": {"straining_the_slab": 0.05, "straining_the_adsorbate": 0.06, "between_its_periodic_images_without_the_slab": 0.0, "joining_the_two_in_those_shapes": -0.75}, "rVV10's_term_within_the_whole_eV": -0.33, "bader_charges_e": {"net_on_the_adsorbate's_atoms": 0.26, "at_its_closest_bonds_before_and_after": {"adsorbate In (which had bonds to 3 C)": [1.23, 1.29], "surface O (which had bonds to 1 Mo)": [-0.7, -0.84]}}, "dipole_of_the_free_adsorbate_debye": 0.01, "shift_of_the_vacuum_level_on_adsorption_eV": -0.42, "structure": {"about": "In Å, from the slab's nearest atom, with z along the outward normal.", "cell_ang": [[11.036, 0.0, 0.0], [0.0, 11.71, 0.0], [0.0, 0.0, 27.0]], "adsorbate": ["In 0.00 0.84 2.23", "C -1.81 2.01 1.82", "H -1.88 2.13 0.74", "H -1.72 3.00 2.27", "H -2.69 1.49 2.19", "C -0.02 -1.07 3.24", "H -0.90 -1.64 2.94", "H -0.05 -0.93 4.32", "H 0.87 -1.64 2.99", "C 1.80 2.02 1.81", "H 1.88 2.14 0.73", "H 1.71 3.01 2.26", "H 2.69 1.51 2.19"], "nearest_atoms_of_the_slab": ["O 0.00 0.00 0.00", "O -3.72 4.00 0.00", "O 3.72 4.00 0.00", "O 0.00 4.03 0.01", "O -3.70 0.05 0.00", "O 3.69 0.05 0.00", "O 3.67 1.97 -1.86", "O -3.67 1.97 -1.86", "O 0.00 1.96 -1.82", "O 1.84 3.85 -2.18", "O -1.84 3.85 -2.19", "Mo 3.68 0.23 -1.66", "Mo -3.68 0.23 -1.66", "Mo 3.68 4.14 -1.66", "Mo -3.68 4.14 -1.66", "Mo 0.00 0.22 -1.68", "Mo 0.00 4.16 -1.66", "O 1.84 -0.05 -2.20", "O -1.83 -0.05 -2.20", "O 0.00 -3.81 0.00"]}}, "orbital_levels_from_the_vacuum_eV": {"about": "A thin slab's edges differ from a thick crystal's, and may be those of either face. An empty level within 1.2 eV of the vacuum is left out.", "r²SCAN+rVV10": {"clean_slab_over_the_whole_zone": {"highest_filled": -8.9, "lowest_empty": -6.58}, "free_adsorbate": {"highest_filled": -6.04, "lowest_empty": -1.29}, "clean_slab_on_the_mesh": {"highest_filled": -9.01, "lowest_empty": -6.4}, "with_the_adsorbate_on_the_mesh": {"highest_filled": -6.14, "lowest_empty": -5.99, "shares_of_those_on_the_adsorbate": [0.86, 0.09]}}, "HSE06": {"clean_slab_over_the_whole_zone": {"highest_filled": -9.62, "lowest_empty": -6.35}, "free_adsorbate": {"highest_filled": -6.61, "lowest_empty": -1.21}, "clean_slab_on_the_mesh": {"highest_filled": -9.74, "lowest_empty": -6.15}, "with_the_adsorbate_on_the_mesh": {"highest_filled": -6.42, "lowest_empty": -6.08, "shares_of_those_on_the_adsorbate": [0.92, 0.03]}}}, "notes_on_the_results": {"doubts": ["With the adsorbate the slab has little or no gap in r²SCAN+rVV10, so the energy may depend more than usual on the cell, the mesh and the functional.", "In the product from another start the highest filled level lies on the slab, and in HSE06 is 2.8 eV above that of the clean one, when both are counted from the vacuum on the slab's far side. That is close to the clean one's gap on the relaxations' mesh (3.6 eV), given that a transfer of charge also shifts the bands. So electrons have probably gone into the slab's conduction band. That energy may then depend more than usual on the coverage and the functional, and a self-trapped state, which could be lower, wasn't searched for."]}, "runs_below": "They are those on the slab with its adsorbate, and any that ran out of memory. The references' had like inputs, and are left out with their warnings. The first steps were stopped after six on purpose, which the DFT code can call a failure.", "run_times": ["relaxations with a learned potential, and not DFT (85 atoms): 39 s on one shared H100.", "search for poses with the learned potential PET-MAD-S 1.6.0 and D3 (85 atoms): 1,092 s on 16 vCPUs (Intel Xeon).", "r²SCAN+rVV10 first steps from several poses in the DFT code, 4 runs (85 atoms): 450 to 1,076 s each on 8 vCPUs (AMD EPYC, Intel Xeon).", "r²SCAN+rVV10 relaxation, 6 runs (85 atoms): 591 to 2,193 s each on 8 vCPUs (AMD EPYC, Intel Xeon).", "r²SCAN+rVV10 single point, 3 runs (85 atoms): 780 to 1,598 s each on 8 vCPUs (AMD EPYC, Intel Xeon).", "rev-vdW-DF2 and RPBE single points, 2 runs (85 atoms): 107 to 224 s each on 8 vCPUs (Intel Xeon).", "run in the DFT code that needed more memory, 3 runs: 492 to 2,058 s each on 8 vCPUs (AMD EPYC, Intel Xeon).", "HSE06 single point, 2 runs (85 atoms): 506 to 1,663 s each on 16 vCPUs (AMD EPYC, Intel Xeon).", "ωB97M-V single point (85 atoms): 3,867 s on 16 vCPUs (AMD EPYC).", "r²SCAN+rVV10 single point, 2 runs (85 atoms): 262 to 306 s each on 16 vCPUs (AMD EPYC, Intel Xeon).", "rev-vdW-DF2 single point (85 atoms): 189 s on 16 vCPUs (Intel Xeon).", "RPBE single point (85 atoms): 66 s on 16 vCPUs (Intel Xeon)."]}